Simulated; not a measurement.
{"material": "ZnO with Mg on 4.17% of the cation sites, stress-free", "wanted": "its permittivity, stiffness and piezoelectric constants", "series": ["Wurtzites with 2 Mg on cation sites, in a cell of 48 formula units, stress-free: the host changes", "ZnO with 2 X on cation sites, in a cell of 48 formula units, stress-free: the element X changes", "ZnO with n Mg on cation sites, in a cell of 48 formula units, stress-free: the number n changes"], "method": "Plane-wave PAW DFT in our DFT code, at 0 K, in a neutral periodic cell of 48 formula units, Zn46Mg2O48, with a smooth cutoff centred at 570 eV (510 in HSE06). Structures were searched with the learned potential PET-MAD, and relaxed on the forces of r²SCAN+rVV10. The cations are in one fixed quasi-random arrangement. The cell's a and c are relaxed, and it keeps its hexagonal shape. Values in r²SCAN, PBEsol, LDA and HSE06 are each relaxed again in that functional, on its own lattice. Gaps are between the last filled and the first empty level on four k-points that include Γ, after a search for lower electronic states. Optical permittivities and Born charges are by perturbation theory, on k-points that our DFT code refines. The ions' harmonic response, the stiffness and the Berry phases are by finite differences on a shifted 2×2×2 k-mesh, and in HSE06 on those four points.", "definitions": "Permittivities are relative and at fixed strain, stiffnesses are at fixed field, and piezoelectric constants are the proper ones. All are those of one domain, with no part from moving walls, hopping defects or a change of phase. Axis 3 is c, from a cation to the anion that it bonds along c, and the tensors are averaged about it. d33f = e33/C33 and e31f = e31 − e33·C13/C33 are a clamped film's, kt² = e33²/(e33² + ε₀·ε33·C33), and the sound speed is the longitudinal one at open circuit. The effective polar frequency is that at which one vibration with all the Born charges' strength would give the ions' part of the permittivity. The shifts are means along axis 3, for a field or a strain along it, and linearity is tested only there. Coordinations are Hoppe's effective ones.", "known_errors": ["Mean errors of r²SCAN+rVV10 against measurements at room temperature, with marks that were set beforehand: undoped wurtzites' stiffness, 5% on 15 values (mark 10%); undoped wurtzites' piezoelectric constants, 17% on 6 values (mark 20%); undoped wurtzites' static permittivity, 8% on 5 values (mark 15%); d33 in wurtzite alloys other than AlScN, 57% on 4 values (mark 30%), which misses; their gain in d33, 37% on 6 changes with doping (mark 50%); wurtzites' optical permittivity, 12% on 11 values (mark 10%) and 37% on 5 changes with doping (mark 50%), which misses.", "For ZnO and its alloys alone, the sizes were off by these amounts: static permittivity +12 to +18% (2 values); constants e +9 to +43% (3 values); constants d +71 to +122% (2 values); stiffness −19 to +14% (5 values); optical permittivity +13 to +20% (7 values).", "Most alloys' measured values are films' or resonators', and laboratories differ by up to about half, so that error may not all be the method's. Strained films, GaN's piezoelectric constants and hosts other than AlN, GaN and ZnO weren't checked against measurements.", "Against denser k-meshes, in three alloys, the semilocal permittivities, stiffnesses and e33 moved by 0.2% at most, and the shears' e by under 2%.", "In 8 polar cells VASP, along our DFT code's patterns of shifts, differed on average by 12.6% in the ions' part of ε33, 1.2% in e33 and 0.3% in C33.", "In 12 nitride alloys, the standard deviation between two or three quasi-random arrangements was 0 to 8% in e33, 1 to 12% in d33f and 0 to 5% in ε33."], "phases": {"wurtzite": {"static_permittivity_33": {"r²SCAN+rVV10": 9.32, "r²SCAN": 9.45, "PBEsol": 10.55, "LDA": 9.84, "HSE06": 8.91}, "static_permittivity_11": {"r²SCAN+rVV10": 8.51, "r²SCAN": 8.59, "PBEsol": 9.68, "LDA": 9.08, "HSE06": 7.97}, "optical_permittivity_33": {"r²SCAN+rVV10": 4.34, "r²SCAN": 4.29, "PBEsol": 5.12, "LDA": 4.93, "HSE06": 3.73}, "optical_permittivity_11": {"r²SCAN+rVV10": 4.27, "r²SCAN": 4.22, "PBEsol": 5.06, "LDA": 4.87, "HSE06": 3.67}, "e33_C_per_m2": {"r²SCAN+rVV10": 1.34, "r²SCAN": 1.27, "PBEsol": 1.26, "LDA": 1.33, "HSE06": 1.18}, "e31_C_per_m2": {"r²SCAN+rVV10": -0.67, "r²SCAN": -0.64, "PBEsol": -0.64, "LDA": -0.69, "HSE06": -0.57}, "e15_C_per_m2": {"r²SCAN+rVV10": -0.52, "r²SCAN": -0.49, "PBEsol": -0.49, "LDA": -0.53, "HSE06": -0.44}, "d33_pm_per_V": {"r²SCAN+rVV10": 12.8, "r²SCAN": 11.8, "PBEsol": 12.0, "LDA": 11.9, "HSE06": 10.1}, "d31_pm_per_V": {"r²SCAN+rVV10": -6.3, "r²SCAN": -5.8, "PBEsol": -6.0, "LDA": -6.0, "HSE06": -4.9}, "d15_pm_per_V": {"r²SCAN+rVV10": -14.1, "r²SCAN": -12.8, "PBEsol": -13.5, "LDA": -13.9, "HSE06": -10.1}, "d33f_pm_per_V": {"r²SCAN+rVV10": 6.07, "r²SCAN": 5.83, "PBEsol": 5.89, "LDA": 5.65, "HSE06": 5.44}, "e31f_C_per_m2": {"r²SCAN+rVV10": -1.38, "r²SCAN": -1.29, "PBEsol": -1.28, "LDA": -1.38, "HSE06": -1.14}, "thickness_coupling_kt2_percent": {"r²SCAN+rVV10": 9.0, "r²SCAN": 8.2, "PBEsol": 7.4, "LDA": 7.9, "HSE06": 7.5}, "C33_GPa": {"r²SCAN+rVV10": 220, "r²SCAN": 218, "PBEsol": 214, "LDA": 235, "HSE06": 217}, "C11_GPa": {"r²SCAN+rVV10": 211, "r²SCAN": 209, "PBEsol": 202, "LDA": 220, "HSE06": 212}, "C12_GPa": {"r²SCAN+rVV10": 133, "r²SCAN": 127, "PBEsol": 123, "LDA": 138, "HSE06": 120}, "C13_GPa": {"r²SCAN+rVV10": 117, "r²SCAN": 112, "PBEsol": 109, "LDA": 123, "HSE06": 104}, "C44_GPa": {"r²SCAN+rVV10": 37, "r²SCAN": 39, "PBEsol": 37, "LDA": 38, "HSE06": 43}, "sound_speed_along_c_km_per_s": {"r²SCAN+rVV10": 6.54, "r²SCAN": 6.52, "PBEsol": 6.41, "LDA": 6.61, "HSE06": 6.5}, "gap_eV": {"r²SCAN+rVV10": 1.31, "r²SCAN": 1.36, "PBEsol": 0.81, "LDA": 0.91, "HSE06": 2.62}, "lattice_constants_A": {"r²SCAN+rVV10": [3.227, 5.193], "r²SCAN": [3.237, 5.209], "PBEsol": [3.231, 5.21], "LDA": [3.189, 5.15], "HSE06": [3.25, 5.217]}, "what_explains_them_in_r²SCAN+rVV10": {"c_over_a": 1.609, "mean_u": 0.3799, "least_and_most_buckling_of_a_column_A": [0.62, 0.63], "volume_per_cation_site_A3": 23.41, "density_g_per_cm3": 5.65, "by_element": {"Zn": {"coordination": 4.0, "bond_A": 1.967, "bader_charge_e": 1.29, "born_charge_11_33_e": [2.08, 2.13], "shift_against_O_pm_per_MV_per_cm": 0.31, "shift_against_O_pm_per_percent_of_strain": 1.37}, "Mg": {"coordination": 4.0, "bond_A": 1.957, "bader_charge_e": 1.74, "born_charge_11_33_e": [1.91, 2.0], "shift_against_O_pm_per_MV_per_cm": 0.25, "shift_against_O_pm_per_percent_of_strain": 1.47}, "O": {"coordination": 4.0, "bond_A": 1.967, "bader_charge_e": -1.31, "born_charge_11_33_e": [-2.07, -2.12]}}, "effective_polar_frequency_11_33_per_cm": [410, 387], "ions'_part_of_the_permittivity_33": {"linear": 4.99, "between fields of ±1 MV/cm": 4.99}, "with_the_ions_clamped": {"e33_C_per_m2": -0.66, "C33_GPa": 311}, "ions'_part_of_e33_C_per_m2": {"linear": 2.0, "between strains of ±0.5%": 2.0}}}}, "changes": {"from": "ZnO, stress-free", "the wurtzite phase's static permittivity along c": {"r²SCAN+rVV10": -0.2, "r²SCAN": -0.2, "PBEsol": -0.31, "LDA": -0.27, "HSE06": -0.13, "methods_agree_on_the_sign": "yes"}, "the wurtzite phase's e33, in C/m²": {"r²SCAN+rVV10": 0.01, "r²SCAN": 0.01, "PBEsol": 0.01, "LDA": 0.01, "HSE06": 0.02, "methods_agree_on_the_sign": "too close to tell"}, "the wurtzite phase's d33 with its plane clamped, in pm/V": {"r²SCAN+rVV10": 0.12, "r²SCAN": 0.12, "PBEsol": 0.14, "LDA": 0.14, "HSE06": 0.14, "methods_agree_on_the_sign": "yes"}, "the wurtzite phase's thickness coupling kt², in %": {"r²SCAN+rVV10": 0.4, "r²SCAN": 0.4, "PBEsol": 0.5, "LDA": 0.4, "HSE06": 0.4, "methods_agree_on_the_sign": "yes"}, "the wurtzite phase's C33, in GPa": {"r²SCAN+rVV10": -3, "r²SCAN": -3, "PBEsol": -3, "LDA": -4, "HSE06": -2, "methods_agree_on_the_sign": "yes"}}, "r²SCAN+rVV10_structure_of_the_wurtzite_phase": {"cell_A": [[9.68, 0.0, 0.0], [0.0, 11.178, 0.0], [0.0, 0.0, 10.386]], "fractional_positions": {"Zn": "0.0001 0.0002 0.9998; 0.1666 0.2501 0.9999; 0.0001 0.1668 0.2502; 0.1666 0.4171 0.2499; 0.9998 0.9994 0.4998; 0.1671 0.2505 0.4997; 0.0001 0.1667 0.7496; 0.1668 0.4166 0.7499; 0.0000 0.4999 0.0000; 0.1667 0.7500 0.9997; 0.9999 0.6670 0.2497; 0.1658 0.9164 0.2505; 0.9998 0.4999 0.4998; 0.1660 0.7502 0.4997; 0.0001 0.6667 0.7498; 0.1674 0.9171 0.7503; 0.3332 0.0002 0.0014; 0.5000 0.2498 0.9998; 0.3332 0.1677 0.2505; 0.5005 0.4164 0.2497; 0.4996 0.2505 0.4997; 0.3333 0.1660 0.7503; 0.4999 0.4166 0.7499; 0.3334 0.5001 0.0001; 0.4991 0.7504 0.0004; 0.3333 0.6672 0.2500; 0.5002 0.9161 0.2503; 0.3334 0.5004 0.4998; 0.5013 0.7498 0.5002; 0.3333 0.6667 0.7497; 0.4993 0.9171 0.7504; 0.6667 0.0000 0.0000; 0.8334 0.2497 0.9998; 0.6667 0.1663 0.2501; 0.8329 0.4161 0.2497; 0.6667 0.9994 0.4996; 0.8333 0.2498 0.4999; 0.6666 0.1666 0.7497; 0.8334 0.4167 0.7499; 0.6667 0.4991 0.0003; 0.8342 0.7504 0.0003; 0.8340 0.9164 0.2496; 0.6668 0.5006 0.5005; 0.8326 0.7495 0.5005; 0.6666 0.6667 0.7515; 0.8333 0.9167 0.7499", "Mg": "0.3334 0.0000 0.4991; 0.6668 0.6665 0.2490", "O": "0.0001 0.0003 0.1897; 0.1665 0.2504 0.1898; 0.0002 0.1666 0.4401; 0.1667 0.4170 0.4398; 0.0001 0.9999 0.6899; 0.1669 0.2500 0.6899; 0.0001 0.1667 0.9396; 0.1667 0.4168 0.9399; 0.9997 0.5000 0.1899; 0.1666 0.7500 0.1897; 0.9997 0.6666 0.4398; 0.1672 0.9170 0.4403; 0.0000 0.5000 0.6898; 0.1667 0.7502 0.6899; 0.0001 0.6666 0.9398; 0.1670 0.9168 0.9402; 0.3332 0.0002 0.1914; 0.5002 0.2499 0.1898; 0.3334 0.1662 0.4404; 0.5002 0.4171 0.4398; 0.3334 0.0000 0.6881; 0.4998 0.2499 0.6899; 0.3332 0.1665 0.9402; 0.4998 0.4165 0.9398; 0.3336 0.5002 0.1900; 0.5006 0.7496 0.1903; 0.3335 0.6672 0.4401; 0.4995 0.9167 0.4403; 0.3334 0.5000 0.6897; 0.5003 0.7501 0.6903; 0.3332 0.6666 0.9397; 0.4996 0.9170 0.9402; 0.6668 0.9997 0.1900; 0.8333 0.2496 0.1898; 0.6664 0.1665 0.4400; 0.8331 0.4166 0.4399; 0.6665 0.9998 0.6898; 0.8333 0.2500 0.6898; 0.6667 0.1666 0.9397; 0.8335 0.4165 0.9398; 0.6668 0.5004 0.1902; 0.8328 0.7497 0.1902; 0.6668 0.6665 0.4380; 0.8334 0.9163 0.4398; 0.6666 0.5003 0.6903; 0.8331 0.7498 0.6902; 0.6666 0.6666 0.9415; 0.8334 0.9168 0.9398"}}, "run_times": ["one phase's search with PET-MAD, and its r²SCAN+rVV10 relaxations in our DFT code, 2 runs (96 atoms): 97 to 183 s each on 4 vCPUs (AMD EPYC).", "r²SCAN+rVV10 relaxations and responses to fields and strains, for 1 phase, in our DFT code (96 atoms): 5,718 s on 8 vCPUs (AMD EPYC).", "the phases relaxed again in r²SCAN, in our DFT code, with steps from PET-MAD (96 atoms): 46 s on 4 vCPUs (AMD EPYC).", "r²SCAN relaxations and responses to fields and strains, for 1 phase, in our DFT code (96 atoms): 80 s on one H100.", "the phases relaxed again in PBEsol, in our DFT code, with steps from PET-MAD (96 atoms): 32 s on 4 vCPUs (AMD EPYC).", "PBEsol relaxations and responses to fields and strains, for 1 phase, in our DFT code (96 atoms): 72 s on one H200.", "the phases relaxed again in LDA, in our DFT code, with steps from PET-MAD (96 atoms): 44 s on 4 vCPUs (AMD EPYC).", "LDA relaxations and responses to fields and strains, for 1 phase, in our DFT code (96 atoms): 69 s on one H200.", "HSE06 relaxations and responses to fields and strains, for 1 phase, in our DFT code (96 atoms): 198 s on one H200."]}